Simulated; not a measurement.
{"formula": "Zr3Pd4P4", "space_group": "Immm", "property": "Bader charges", "method": {"name": "r²SCAN, with Bader's analysis of the density", "program": "our DFT code", "known_error": "In our tests on over 100 crystals, our DFT code's and VASP's mean charges of an element differed by 0.01 e in the median, and by about 0.3 e at most, in perchlorates, where our DFT code's match a calculation with all the electrons."}, "notes": ["Sites are numbered by element in the order of the structure's list, and are given only where an element's atoms differ by 0.05 e or more.", "A Bader charge is not an oxidation state: in a salt it's usually smaller, and in an alloy it also counts how the atoms share the space.", "Our own script averages the atoms' charges, and gives any maximum of the density on a bond between two like atoms of a non-metal or metalloid to those atoms.", "Electrons between the atoms, as in an electride, count as an atom's unless the density has a maximum there."], "values": {"mean_charges_e": {"Zr": 1.71, "Pd": -0.34, "P": -0.94}, "charges_of_unlike_sites_e": {"Zr1": 1.79, "Zr2": 1.66, "P1": -1.23, "P2": -0.66}, "mean_basin_volumes_Å3": {"Zr": 13.8, "Pd": 16.2, "P": 17.4}}, "structure": {"cell": {"a": 3.642, "b": 7.477, "c": 12.93}, "sites": [["Zr", "2a", 0, 0, 0], ["Zr", "4j", 0.5, 0, 0.3826], ["Pd", "8l", 0, 0.3142, 0.3279], ["P", "4h", 0, 0.2101, 0.5], ["P", "4i", 0, 0, 0.2295]], "relaxed_in": "r²SCAN", "starting_structure": "a calculated one from the Alexandria database"}, "ground_state": {"method": "r²SCAN", "program": "our DFT code", "energy_above_hull_meV_per_atom": 83, "magnetic_order": "none"}, "run_times": {"this_property": ["Our DFT code, r²SCAN single point with Bader charges (11 atoms, 540 k-points): 47 s on 4 vCPUs (Intel Xeon)."]}}